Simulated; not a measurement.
{"formula": "MgZrRuSn", "space_group": "F-43m", "property": "Bader charges", "method": {"name": "r²SCAN, with Bader's analysis of the density", "program": "our DFT code", "known_error": "In our tests on over 100 crystals, our DFT code's and VASP's mean charges of an element differed by 0.01 e in the median, and by about 0.3 e at most, in perchlorates, where our DFT code's match a calculation with all the electrons."}, "notes": ["A Bader charge is not an oxidation state: in a salt it's usually smaller, and in an alloy it also counts how the atoms share the space.", "Our own script averages the atoms' charges, and gives any maximum of the density on a bond between two like atoms of a non-metal or metalloid to those atoms.", "The values leave out spin–orbit coupling.", "The remaining notes are on the crystal's structure and ground state.", "In an intermetallic compound, boride, carbide or silicide of a transition metal, the gap in r²SCAN can be too wide as well as too narrow."], "values": {"mean_charges_e": {"Mg": 1.56, "Zr": 1.13, "Ru": -1.84, "Sn": -0.84}, "mean_basin_volumes_Å3": {"Mg": 5.6, "Zr": 16.0, "Ru": 24.9, "Sn": 24.7}}, "structure": {"cell": {"a": 6.58}, "sites": [["Mg", "4a", 0, 0, 0], ["Zr", "4c", 0.25, 0.25, 0.25], ["Ru", "4b", 0.5, 0.5, 0.5], ["Sn", "4d", 0.75, 0.75, 0.75]], "relaxed_in": "r²SCAN", "starting_structure": "a calculated one from the Open Quantum Materials Database"}, "ground_state": {"method": "r²SCAN", "program": "our DFT code", "energy_above_hull_meV_per_atom": 111, "magnetic_order": "none"}, "run_times": {"this_property": ["Our DFT code, r²SCAN single point with Bader charges (4 atoms, 8×8×8 k-mesh): 7 s on 4 vCPUs (AMD EPYC)."]}}